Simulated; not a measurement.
{"formula": "Pb3(BO3)2", "space_group": "C2/m", "property": "refractive index and optical absorption", "method": {"name": "r²SCAN+rVV10 by independent particles, moved to HSE06's gap, without excitons, local fields, phonons or spin–orbit coupling", "program": "dft", "known_error": "In our tests on 54 crystals with direct gaps over 1.2 eV, it missed the refractive index measured below the gap by 3% on average, while Abbe numbers were about a quarter too high, and absorption near the edge was often only half the measured."}, "notes": ["Local fields would lower the index and the absorption most for light polarised perpendicular to its layers. In our tests on four layered semiconductors, that index less the one within the layers was 0.2 to 0.6 too high, so a large birefringence may be half the real one, and a small one many times too small or of the wrong sign. If p, d or f levels of Pb form a band edge, spin–orbit coupling mixes them, which can shrink the spread between polarisations.", "The onsets share the error of HSE06's gap. In our tests on 56 compounds of Tl, Pb or Bi, HSE06 without spin–orbit coupling missed the measured gap by 0.5 eV on average, and was usually too wide.", "Coordinates of k are in the reciprocal axes of the conventional cell.", "The remaining notes are on the crystal's structure and ground state.", "The gap in r²SCAN+rVV10 is typically 20 to 30% too narrow, by our tests.", "With spin–orbit coupling a gap in r²SCAN+rVV10 is usually too narrow, so it needn't be nearer the real one than the gap without."], "caution": "Some of these results are doubtful; see the notes after them.", "values": {"refractive_index_at_long_wavelengths": 2.11, "electronic_permittivity": 4.43, "refractive_index_at_589_nm": 2.18, "refractive_index_at_589_nm_by_polarisation": {"at 31° from a": 2.07, "along b": 2.22, "at 28° from c": 2.24}, "birefringence_at_long_wavelengths": 0.148, "birefringence_at_589_nm": 0.173, "abbe_number": 21, "onset_of_direct_absorption_at_1_per_μm_eV": 3.95, "onset_above_band_gap_eV": 0.2, "onset_of_direct_absorption_at_10_per_μm_eV": 4.34, "direct_absorption_at_589_nm_per_μm": 0, "efficiency_of_an_ideal_solar_cell_0.5_μm_thick_by_direct_absorption_percent": 0.0}, "structure": {"cell": {"a": 6.275, "b": 5.405, "c": 9.612, "beta": 93.6}, "sites": [["Pb", "2a", 0, 0, 0], ["Pb", "4i", 0.2275, 0, 0.3556], ["B", "4i", 0.3186, 0, 0.7701], ["O", "4i", 0.413, 0, 0.6433], ["O", "8j", 0.2391, 0.2795, 0.1709]], "relaxed_in": "r²SCAN+rVV10", "starting_structure": "a calculated one from the Alexandria database"}, "ground_state": {"method": "r²SCAN+rVV10", "program": "dft", "energy_above_hull_meV_per_atom": 27, "magnetic_order": "none"}, "notes_on_the_results": {"notes": ["Every transition is moved up by 0.73 eV, which makes the least direct gap 3.95 eV, as in HSE06. The band gap in HSE06 is 3.75 eV, and without phonons nothing is absorbed between the two.", "The transition across r²SCAN+rVV10's least direct gap, at a point near k = (0.47, 0.41, 0.25), is allowed: its Kane energy 2|p|²/m is 1.42 eV, as a mean over polarisations.", "Some polarisation reaches 1 per μm at 3.95 eV, and at 4.25 eV all of them do, a spread of 0.29 eV. The first polarisation lies at 37° from a and the last at 40° from c, 90° apart.", "Up to 11 eV, the mean ε₂, smoothed by 0.1 eV, has peaks of 3.8 at 4.9 eV, 6.1 at 6.7 eV and 6.4 at 7.8 eV.", "Spin–orbit coupling, which is left out, narrows the least direct gap by 0.18 eV, and may move the onsets by as much."]}, "run_times": {"this_property": ["HSE06 single point with band energies (11 atoms, 30 k-points, bands at 8 k-points): 18 s on 16 vCPUs (AMD EPYC).", "r²SCAN+rVV10 single point with independent-particle optics (11 atoms, 100 k-points, 50-point k-mesh for the optics, 77 bands, k·p interpolation between the k-points): 23 s on 4 vCPUs (AMD EPYC 9R45).", "r²SCAN+rVV10 single point with independent-particle optics (11 atoms, 100 k-points, 1 k-point for the optics, 19 empty bands): 23 s on 4 vCPUs (Intel Xeon Platinum 8488C).", "Together these used 7.9 vCPU-minutes."]}}